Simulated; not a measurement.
{"formula": "Nb13Rh3", "space_group": "Amm2", "property": "relaxed structure and formation energy", "method": {"name": "r²SCAN", "program": "dft", "known_error": "On alloys and other crystals with few anions or none in our tests, it missed measured formation enthalpies by 0.05 eV per atom and volumes by 1.5% on average. Its competing phases and elements may have used any of our builds. Put on one zero, their energies agreed within 0.13 meV per atom in nine of ten, but about one magnetic run in fifty ended in another state."}, "notes": ["A learned potential took the relaxation's first steps, and DFT finished it. No distortion of lower symmetry was looked for, except any that an order of spins or orbitals brings, so the crystal may be unstable against one.", "The hull is built from a list of measured and predicted phases of these elements, in the same method. Most of those were relaxed by a learned potential and then loosely by DFT, which in a few left the potential's cell as it was.", "In our tests the cohesive energies of 22 transition metals missed by 0.4 eV per atom on average, and a compound carries its elements' errors in proportion.", "The states at the Fermi level are averaged over about 0.1 eV.", "A label such as Nb1 counts that element's sites, in the structure's order.", "The formation energy is relative to bcc Nb and fcc Rh.", "Our list of phases has no other structure of this formula, so none was compared."], "structure": {"cell": {"a": 6.545, "b": 9.204, "c": 9.118}, "sites": [["Nb", "2a", 0, 0, 0], ["Nb", "2a", 0, 0, 0.493], ["Nb", "2b", 0.5, 0, 0.4971], ["Nb", "4c", 0.251, 0, 0.7456], ["Nb", "4d", 0, 0.2495, 0.7463], ["Nb", "4e", 0.5, 0.2397, 0.2433], ["Nb", "8f", 0.2514, 0.2468, 0.997], ["Rh", "2b", 0.5, 0, 0.9801], ["Rh", "4c", 0.2461, 0, 0.2525]], "relaxed_in": "r²SCAN", "before_relaxation": {"source": "a calculated one from the Alexandria database", "space_group": "Amm2", "cell": {"a": 6.599, "b": 9.247, "c": 9.177}, "sites": [["Nb", "2a", 0, 0, 0], ["Nb", "2a", 0, 0, 0.4937], ["Nb", "2b", 0.5, 0, 0.4982], ["Nb", "4c", 0.2506, 0, 0.7461], ["Nb", "4d", 0, 0.2497, 0.7469], ["Nb", "4e", 0.5, 0.2412, 0.2444], ["Nb", "8f", 0.2513, 0.2471, 0.998], ["Rh", "2b", 0.5, 0, 0.9817], ["Rh", "4c", 0.2473, 0, 0.2531]]}}, "values": {"formation_energy_eV_per_atom": -0.2, "energy_above_hull_meV_per_atom": 43, "cohesive_energy_eV_per_atom": 6.45, "band_gap_eV": 0.0, "states_at_fermi_level_per_eV_per_atom": 0.75, "unenhanced_sommerfeld_coefficient_mJ_per_K2_per_mol_of_atoms": 1.77, "density_g_per_cm3": 9.17, "volume_Å3_per_atom": 17.16, "magnetic_order": "none", "dimensions_of_bonding": 3, "is_polar": true, "nearest_neighbours_Å": {"Nb–Rh": 2.69, "Nb–Nb": 2.77}, "neighbours": {"Nb1": "10 Nb (6 at 2.81 to 2.84 and 4 at 3.22 to 3.26 Å) and 4 Rh (2 at 2.81 and 2 at 3.28 Å)", "Nb2, Nb3 and Nb5": "2 Rh at 2.72 to 2.81 Å and 12 Nb (6 at 2.79 to 2.85 and 6 at 3.20 to 3.28 Å)", "Nb4": "1 Rh at 2.69 Å and 13 Nb at 2.79 to 3.29 Å", "Nb6": "4 Rh (2 at 2.76, 1 at 3.23 and 1 at 3.26 Å) and 10 Nb at 2.77 to 3.28 Å", "Nb7": "11 Nb (7 at 2.77 to 2.85 and 4 at 3.23 to 3.29 Å) and 3 Rh (1 at 2.80, 1 at 3.23 and 1 at 3.25 Å)", "Rh1": "12 Nb (6 at 2.69 to 2.80 and 6 at 3.23 to 3.28 Å) and 2 Rh at 2.99 Å", "Rh2": "11 Nb (7 at 2.72 to 2.81 and 4 at 3.23 to 3.25 Å) and 2 Rh at 2.99 and 3.22 Å"}, "lowest_mixture_of_other_formulas": [{"formula": "Nb3Rh", "space_group": "Pm-3n", "share_of_atoms": 0.55, "formation_energy_eV_per_atom": -0.315, "structure_is_from": "the Materials Project"}, {"formula": "Nb8Rh", "space_group": "I4/mmm", "share_of_atoms": 0.45, "formation_energy_eV_per_atom": -0.157, "structure_is_from": "OQMD"}], "energy_above_that_mixture_meV_per_atom": 43}, "notes_on_the_results": {"notes": ["The relaxed crystal is itself among the listed phases, one from Alexandria.", "No lower state came from starting with parallel or opposed spins."]}, "run_times": {"relaxation_and_ground_state": ["The learned potential PET-MAD, first guess at the structure, which DFT may not use (16 atoms): 14 s on 4 vCPUs (AMD EPYC).", "r²SCAN single point, 8 runs (16 atoms): from 16 s (128 k-points, light settings) to 79 s (128 k-points, spin-polarised, light settings) on 4 vCPUs, summing to 6.1 min.", "r²SCAN single point, 6 runs (16 atoms, 128 k-points, spin-polarised, light settings): 12 to 25 s each on 16 vCPUs, summing to 2.0 min.", "r²SCAN relaxation (16 atoms, 128 k-points, 6 steps): 60 s on 4 vCPUs (Intel Xeon Platinum 8488C).", "r²SCAN relaxation (16 atoms, 320 k-points, 5 steps): 4 s on one H100 GPU.", "r²SCAN single point with band energies (16 atoms, 180 k-points, bands at 140 k-points): 19 s on 16 vCPUs (AMD EPYC).", "Together these used 67 vCPU-minutes and 4 s of an H100."]}}